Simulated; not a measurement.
{"formula": "Rb2LiTiCl6", "space_group": "C2/m", "property": "band gap", "method": {"name": "HSE06, without phonons or spin–orbit coupling", "program": "dft", "known_error": "In our tests on 44 magnetic insulators of 3d metals, HSE06 missed the measured gap, mostly an edge of absorption, by 0.7 eV on average, and was usually too wide."}, "notes": ["Whether the gap is direct is judged in the zone of the magnetic cell, which is twice as large as the crystal's primitive cell and folds its bands.", "Excitations within a partly filled d shell can absorb light far below this gap.", "The remaining notes are on the crystal's structure and ground state.", "r²SCAN+U+rVV10 can choose the wrong magnetic order, or give one to a crystal that really has none.", "A U can give moments to a compound with one d electron that really has none, as it does the metal SrVO₃, and VO₂, whose ions really pair.", "With a U, an order of the d orbitals can distort a crystal far more than it really does."], "caution": "The crystal's structure or ground state is in some doubt; see the notes after the results.", "values": {"band_gap_eV": 2.74, "gap_type": "indirect", "least_direct_gap_eV": 2.79, "sizes_of_the_largest_moments_within_atomic_spheres_μB": {"Ti": 0.81}}, "structure": {"cell": {"a": 12.109, "b": 6.962, "c": 5.945, "beta": 90.57}, "sites": [["Rb", "4i", 0.3318, 0, 0.7489], ["Li", "2a", 0, 0, 0], ["Ti", "2c", 0, 0, 0.5], ["Cl", "4i", 0.1629, 0, 0.2601], ["Cl", "8j", 0.0809, 0.2453, 0.7387]], "relaxed_in": "r²SCAN+U+rVV10 (U = 1.4 eV on Ti)", "starting_structure": "a calculated one, made by putting other elements into a structure from the Materials Project or the Crystallography Open Database and relaxing it with the learned potential PET-OMat"}, "ground_state": {"method": "r²SCAN+U+rVV10", "program": "dft", "energy_above_hull_meV_per_atom": 0, "band_gap_eV": 1.78, "magnetic_order": "antiferromagnetic", "kind_of_order_is_decided_in_this_method": false}, "notes_on_the_results": {"notes": ["The remaining notes are on the crystal's structure and ground state.", "The crystal's relaxation began in space group P-3m1 with 10 atoms in the primitive cell, and didn't keep that symmetry.", "The magnetic order is undecided, since the lowest states are too close to rank with confidence.", "The gap depends on the order: in r²SCAN+U+rVV10 and on the same k-points, another state, with a net moment of 1.0 μB per formula unit, has a gap that is 0.21 eV narrower."]}, "run_times": {"this_property": ["HSE06 single point with band energies (20 atoms, 18 k-points, bands at 4 k-points, spin-polarised): 2.6 min on 16 vCPUs (Intel Xeon)."]}}